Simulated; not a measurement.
{"formula": "ScF3", "space_group": "R-3c", "property": "electric field gradients and quadrupole couplings", "method": {"name": "r²SCAN", "program": "dft", "known_error": "In our tests on 74 crystals, 83 quadrupole couplings of various elements lay typically 10% from the measured ones, and within 25% four times in five, though small ones can be far off."}, "notes": ["The gradients are for atoms at rest. Vzz is the tensor's principal value of largest size. A coupling is the size of eQVzz/h, for the isotope's tabulated quadrupole moment Q (Stone, IAEA, INDC(NDS)-0833, 2021).", "The remaining notes are on the crystal's structure and ground state.", "The gap of a halide in r²SCAN is typically 25 to 35% too narrow, by our tests."], "structure": {"cell": {"a": 5.622, "c": 13.968}, "sites": [["Sc", "6b", 0, 0, 0], ["F", "18e", 0.4516, 0, 0.25]], "relaxed_in": "r²SCAN", "starting_structure": "a calculated one from the Materials Project"}, "values": {"sites": {"Sc": {"Vzz_1e21_V_per_m2": -0.032, "asymmetry": 0.0, "Vzz_axis": "along c", "isotope": "45Sc", "quadrupole_coupling_size_MHz": 0.173, "highest_NQR_line_MHz": 0.037}, "F": {"Vzz_1e21_V_per_m2": 5.69, "asymmetry": 0.03}}}, "ground_state": {"method": "r²SCAN", "program": "dft", "energy_above_hull_meV_per_atom": 0, "magnetic_order": "none"}, "run_times": {"this_property": ["r²SCAN single point with electric field gradients (8 atoms, 7×7×7 k-mesh): 6 s on 4 vCPUs (AMD EPYC)."]}}